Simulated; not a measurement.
{"molecule": "Mo(C2H4)(CO)4", "what": "How tetracarbonyl(ethylene)molybdenum ionises, takes up an electron and breaks into ions, in the gas", "formula": "C6H4MoO4", "ligands": {"C2H4": "ethylene", "CO": "carbonyl"}, "about": "Each species is calculated as one molecule in vacuum, in its lowest form found. Molecules are chosen to fill series, and some have never been made.", "series": ["The ions of M(C2H4)(CO)4, in the gas", "The ions of Mo(CO)4L (L neutral), in the gas", "The ions of Mo(C2H4)(CO)ₙ, in the gas", "Ions by the loss of C2H4 from M(C2H4)(CO)4, in the gas", "Ions by the loss of L from Mo(CO)4L (L neutral), in the gas", "Ions by the loss of C2H4 from Mo(C2H4)(CO)ₙ, in the gas", "Ions by the loss of CO from M(C2H4)(CO)4, in the gas", "Ions by the loss of CO from Mo(CO)4L (L neutral), in the gas", "Ions by the loss of CO from Mo(C2H4)(CO)ₙ, in the gas"], "method": {"program": "PySCF 2.15.1, with density fitting. Our own code converges most of its orbitals, by direct minimisation, moves the atoms, and does some of its sums in a faster order.", "structures": "Relaxed in ωB97X-D3(BJ) and def2-TZVP (def2-SVP on C and H past 12 atoms), with core potentials beyond Kr, and with diffuse s and p functions for an anion. Differences of its forces gave the harmonic vibrations. Hirshfeld's charges and spins rest on spherical, spin-restricted Hartree–Fock atoms in their ground configurations, with fractional fillings.", "search": "A neutral's shapes, conformers and spins were searched with the learned potential OrbMol-v2, and then with DFT. Each ion was relaxed in its likely spins, first in def2-SVP, from the neutral's structure, from forms that the potential proposed and, with up to 8 atoms, from stretched and bent ones. It's the lowest form that any start reached, even if its bonds changed. Other isomers weren't searched for, and may lie lower.", "energies": "Differences of single points on those structures, with all electrons and scalar relativity (X2C), in x2c-TZVPPall with diffuse s, p and d functions (on H, x2c-TZVPall with a diffuse s). Each electronic state is the lowest found in ωB97X-D3(BJ), and the other methods start from it. Open shells are unrestricted, and so is a singlet where that was found to lower it. The main method is ωB97M-V, whose VV10 term is added after convergence, and B2GP-PLYP is a double hybrid. Each species has the spin that is lowest in ωB97M-V, unless all three other functionals put another lower. PBE0, and r²SCAN more so, tend to spread a hole or an extra electron too widely, which makes such ions too stable. An anion counts only if it holds its electron, in ωB97M-V and at its own structure, since the energy of one that doesn't depends on the basis.", "shared_terms": "Every method's value includes the same spin–orbit shift, from two-component X2C with Boettger's screening, in a split-valence basis, with 30% exact and 70% non-collinear Slater exchange, whose spin part is scaled where a transition metal's spin would otherwise change. In tests that scaling itself lowered a state by up to 0.14 eV (2% of an ionisation energy), and which states had it isn't recorded. The shift can also miss much of a degenerate level's lowering, which matters most in small radicals of heavy metals. Adiabatic values and thresholds are for 0 K, with the same unscaled zero-point energies. Vertical ones have none. An affinity is positive where the anion lies below the neutral.", "neutrals_whose_search_was_refined_in_PBE0-D3(BJ)_in_dft": ["Mo(C2H4)(CO)4", "Mo(CO)4", "C2H4", "CO"]}, "checks_against_measurements": ["On 24 measured vertical ionisation energies of transition metals' compounds (d⁰ and d¹⁰ halides and oxides, metallocenes and two carbonyls), ωB97M-V is off by a mean of 0.22 eV (2.3%), which passes the limit of 5% that was set beforehand, as do its trends. It had no case like this one, so this counts as unchecked.", "On 23 measured adiabatic ionisation energies of transition metals' compounds (small oxides, carbonyls, Cp compounds and three monofluorides), ωB97M-V is off by a mean of 0.22 eV (2.9%), which passes the limit of 5% that was set beforehand, as do its trends. It had no case like this one, so this counts as unchecked.", "On 36 measured adiabatic electron affinities of transition metals' compounds (mostly oxides and carbonyls, with only two halides), ωB97M-V is off by a mean of 0.20 eV (9.8%), which passes the limit of 12% that was set beforehand, as do its trends. It had no case like this one, so this counts as unchecked.", "On 14 measured vertical detachment energies (two thirds of them of metal halides' closed-shell anions), ωB97M-V is off by a mean of 0.13 eV (2.7%), but that is too few to judge. It gave no value for 1 more. Its mean signed error is -2.0%, and its largest is 0.22 eV. Its differences between related molecules are 17% off, and 5 of the 5 that are clearly not zero have the right sign. The other methods' mean errors are PBE0-D3(BJ) 11.1% on 14, r²SCAN-D4 15.0% on 14, B2GP-PLYP-D3(BJ) 5.4% on 14, CCSD(T) 1.2% on 14.", "On 16 measured thresholds of dissociative ionisation (of halomethanes, three hydrides and three carbonyls), ωB97M-V is off by a mean of 0.25 eV (2.1%), which passes the limit of 3% that was set beforehand, as do its trends. It had no case like this one, so this counts as unchecked.", "Vertical affinities and the other thresholds have no check of their own."], "check_of_the_search": "120 of these molecules, of up to 25 atoms, were drawn at random and calculated again from other starts, with twice the search. Of 63 main-group ones, 59 kept their ionisation energies and adiabatic affinity within 0.05 eV (about 0.5% of an ionisation energy), and in 1 a value changed by over 0.2 eV or only one search found the ion. Of 57 with a transition metal, 54 kept their ionisation energies and adiabatic affinity within 0.05 eV (about 0.5% of an ionisation energy), and in none a value changed by over 0.2 eV or only one search found the ion.", "check_in_a_second_code": "Psi4 1.11 repeated ωB97M-V's single points for 56 small molecules drawn at random, from its own first guess and with no search for the electronic state. Of 99 adiabatic ionisation energies and affinities, 88 agree within 0.02 eV (about 0.2% of an ionisation energy, or 1% of an affinity), and 9 differ by over 0.1 eV. In 8 of those Psi4's total energies are the higher, as they would be if it stopped in a higher state. The median difference is 0.3 meV. ", "doubts": ["Some of these results are doubtful; see the notes after them."], "ionisation": {"vertical_ionisation_energy": {"eV": {"ωB97M-V": 7.76, "PBE0-D3(BJ)": 7.99, "r²SCAN-D4": 8.09, "B2GP-PLYP-D3(BJ)": 8.11}, "agreement": "They agree on its sign, and span 0.35 eV (5% of ωB97M-V's).", "of_which_eV": {"spin–orbit": 0.0}}, "adiabatic_ionisation_energy": {"eV": {"ωB97M-V": 7.42, "PBE0-D3(BJ)": 7.79, "r²SCAN-D4": 7.94, "B2GP-PLYP-D3(BJ)": 7.92}, "agreement": "They agree on its sign, and span 0.52 eV (7% of ωB97M-V's).", "of_which_eV": {"zero-point": -0.02, "spin–orbit": 0.0}}, "the_ion's_relaxation_from_the_neutral's_structure_in_ωB97M-V_eV": -0.33, "the_orbital_that_is_emptied_in_ωB97M-V": {"percent_on": {"Mo 4d": 64, "O 2p": 18, "C 2p": 14}, "rms_radius_Å": 1.8, "without_that_electron_it_is_a": "doublet"}}, "attachment": {"vertical_electron_affinity": {"eV": {"ωB97M-V": 0.98, "PBE0-D3(BJ)": 1.14, "r²SCAN-D4": 1.21, "B2GP-PLYP-D3(BJ)": 1.13}, "agreement": "They agree on its sign, and span 0.23 eV (23% of ωB97M-V's).", "of_which_eV": {"spin–orbit": 0.0}}, "adiabatic_electron_affinity": {"eV": {"ωB97M-V": 1.45, "PBE0-D3(BJ)": 1.64, "r²SCAN-D4": 1.78, "B2GP-PLYP-D3(BJ)": 1.63}, "agreement": "They agree on its sign, and span 0.33 eV (23% of ωB97M-V's).", "of_which_eV": {"zero-point": 0.06, "spin–orbit": 0.0}}, "anion's_vertical_detachment_energy": {"eV": {"ωB97M-V": 1.96, "PBE0-D3(BJ)": 2.1, "r²SCAN-D4": 2.15, "B2GP-PLYP-D3(BJ)": 2.06}, "agreement": "They agree on its sign, and span 0.19 eV (10% of ωB97M-V's).", "of_which_eV": {"spin–orbit": 0.0}}, "the_ion's_relaxation_from_the_neutral's_structure_in_ωB97M-V_eV": -0.42, "the_extra_electron's_orbital_in_the_relaxed_anion_in_ωB97M-V": {"percent_on": {"C 2p": 51, "Mo 4d": 23, "O 2p": 14, "beyond the free atoms' filled and partly filled shells": 5}, "rms_radius_Å": 2.2, "without_that_electron_it_is_a": "singlet"}}, "breaking": {"a_threshold_is": "The least energy that an electron has to bring, for two parts at rest in their lowest forms. An ion can appear later than that, since no barrier or rate of breaking is calculated, and attachment happens only at the molecule's resonances, which aren't calculated either. A negative threshold means that the step gives out energy. To break a bond into neutrals or an ion pair, an electron usually has to excite the molecule first, which can take several eV more than the energy given. Only the breaks that are listed were calculated, and another, such as one within a ligand or the loss of H2 or HX, may need less.", "breaks": [{"parts": [{"species": "Mo(CO)4", "name": "tetracarbonylmolybdenum", "spins": {"Mo(CO)4": "singlet"}, "notes": ["Its ions weren't calculated here."]}, {"species": "C2H4", "name": "ethylene", "spins": {"C2H4": "singlet", "C2H4⁺": "doublet"}, "in_ωB97M-V_eV": {"adiabatic ionisation energy": 10.23}, "notes": ["No form of C2H4⁻ was found that holds its electron and lies less than 1 eV above C2H4, in ωB97X-D3(BJ) and without zero-point energy."]}], "thresholds": [{"bond dissociation energy at 0 K": "Mo(C2H4)(CO)4 → Mo(CO)4 + C2H4", "eV": {"ωB97M-V": 1.29, "PBE0-D3(BJ)": 1.36, "r²SCAN-D4": 1.33, "B2GP-PLYP-D3(BJ)": 1.39}, "agreement": "They agree on its sign, and span 0.10 eV (8% of ωB97M-V's).", "of_which_eV": {"zero-point": -0.08, "spin–orbit": 0.0}}, {"dissociative ionisation": "e⁻ + Mo(C2H4)(CO)4 → Mo(CO)4 + C2H4⁺ + 2 e⁻", "eV": {"ωB97M-V": 11.52, "PBE0-D3(BJ)": 11.57, "r²SCAN-D4": 11.5, "B2GP-PLYP-D3(BJ)": 11.67}, "agreement": "They agree on its sign, and span 0.17 eV (1% of ωB97M-V's).", "of_which_eV": {"zero-point": -0.14, "spin–orbit": 0.0}, "dissociation_energy_of_Mo(C2H4)(CO)4⁺_into_these_in_ωB97M-V_eV": 4.11}]}, {"parts": [{"species": "Mo(C2H4)(CO)3", "name": "tricarbonyl(ethylene)molybdenum", "spins": {"Mo(C2H4)(CO)3": "singlet", "Mo(C2H4)(CO)3⁺": "doublet", "Mo(C2H4)(CO)3⁻": "doublet"}, "in_ωB97M-V_eV": {"adiabatic ionisation energy": 7.25, "adiabatic electron affinity": 1.45}}, {"species": "CO", "name": "carbon monoxide", "spins": {"CO": "singlet", "CO⁺": "doublet"}, "in_ωB97M-V_eV": {"adiabatic ionisation energy": 14.21}, "notes": ["No form of CO⁻ was found that holds its electron and lies less than 1 eV above CO, in ωB97X-D3(BJ) and without zero-point energy."]}], "thresholds": [{"bond dissociation energy at 0 K": "Mo(C2H4)(CO)4 → Mo(C2H4)(CO)3 + CO", "eV": {"ωB97M-V": 1.51, "PBE0-D3(BJ)": 1.7, "r²SCAN-D4": 1.72, "B2GP-PLYP-D3(BJ)": 1.69}, "agreement": "They agree on its sign, and span 0.21 eV (14% of ωB97M-V's).", "of_which_eV": {"zero-point": -0.1, "spin–orbit": 0.0}}, {"dissociative ionisation": "e⁻ + Mo(C2H4)(CO)4 → Mo(C2H4)(CO)3⁺ + CO + 2 e⁻", "eV": {"ωB97M-V": 8.76, "PBE0-D3(BJ)": 9.31, "r²SCAN-D4": 9.47, "B2GP-PLYP-D3(BJ)": 9.43}, "agreement": "They agree on its sign, and span 0.71 eV (8% of ωB97M-V's).", "of_which_eV": {"zero-point": -0.11, "spin–orbit": 0.0}, "dissociation_energy_of_Mo(C2H4)(CO)4⁺_into_these_in_ωB97M-V_eV": 1.34}, {"dissociative ionisation": "e⁻ + Mo(C2H4)(CO)4 → Mo(C2H4)(CO)3 + CO⁺ + 2 e⁻", "eV": {"ωB97M-V": 15.72, "PBE0-D3(BJ)": 15.68, "r²SCAN-D4": 15.56, "B2GP-PLYP-D3(BJ)": 15.71}, "agreement": "They agree on its sign, and span 0.16 eV (1% of ωB97M-V's).", "of_which_eV": {"zero-point": -0.1, "spin–orbit": 0.0}, "dissociation_energy_of_Mo(C2H4)(CO)4⁺_into_these_in_ωB97M-V_eV": 8.31}, {"dissociative attachment": "e⁻ + Mo(C2H4)(CO)4 → Mo(C2H4)(CO)3⁻ + CO", "eV": {"ωB97M-V": 0.05, "PBE0-D3(BJ)": 0.09, "r²SCAN-D4": 0.01, "B2GP-PLYP-D3(BJ)": 0.09}, "agreement": "They leave its sign open, as one is within 0.05 eV of zero, and span 0.08 eV.", "of_which_eV": {"zero-point": -0.18, "spin–orbit": 0.0}, "dissociation_energy_of_Mo(C2H4)(CO)4⁻_into_these_in_ωB97M-V_eV": 1.51}, {"ion pair": "e⁻ + Mo(C2H4)(CO)4 → Mo(C2H4)(CO)3⁻ + CO⁺ + e⁻", "eV": {"ωB97M-V": 14.27, "PBE0-D3(BJ)": 14.07, "r²SCAN-D4": 13.85, "B2GP-PLYP-D3(BJ)": 14.12}, "agreement": "They agree on its sign, and span 0.42 eV (3% of ωB97M-V's).", "of_which_eV": {"zero-point": -0.18, "spin–orbit": 0.0}}]}], "notes": ["Some or all of the channels that give an ion of Mo(CO)4 are missing here, and they may need much less than those given."]}, "structures": [{"species": "Mo(C2H4)(CO)4", "spin": "singlet", "in_ωB97X-D3(BJ)": {"parts": [{"part": "Mo", "count": 1, "Hirshfeld_charge_e": 0.31}, {"part": "C2H4", "count": 1, "distances_Å": {"Mo–C": [2.331, 2.332]}, "Hirshfeld_charge_e": -0.01}, {"part": "CO", "count": 2, "distances_Å": {"Mo–C": 2.048}, "Hirshfeld_charge_e": -0.04}, {"part": "CO", "count": 1, "distances_Å": {"Mo–C": 1.926}, "Hirshfeld_charge_e": -0.14}, {"part": "CO", "count": 1, "distances_Å": {"Mo–C": 2.008}, "Hirshfeld_charge_e": -0.08}], "angles_degrees": {"C–Mo–C": [85, 86, 87, 91, 169], "C–Mo–C2H4": [95, 103, 166]}, "zero_point_energy_eV": 2.386, "atoms_Å": "Mo 0.000 0.000 0.000; C 0.605 1.722 1.451; C 1.092 0.536 1.989; H 1.280 2.395 0.909; H -0.306 2.183 1.841; H 0.574 0.039 2.814; H 2.150 0.274 1.870; C 0.563 -1.843 0.693; O 0.791 -2.894 1.077; C -1.773 -0.441 0.612; O -2.825 -0.685 1.018; C -0.336 -0.931 -1.748; O -0.526 -1.462 -2.746; C -0.847 1.636 -0.893; O -1.400 2.506 -1.385"}}, {"species": "Mo(C2H4)(CO)4⁺", "spin": "doublet", "⟨S²⟩_in_ωB97M-V": 0.75, "spins_relaxed": ["doublet", "quartet"], "starts_relaxed": {"by the learned potential": 46, "by DFT": 6}, "in_ωB97X-D3(BJ)": {"parts": [{"part": "Mo", "count": 1, "Hirshfeld_charge_e": 0.48, "Hirshfeld_spin": 0.73}, {"part": "C2H4", "count": 1, "distances_Å": {"Mo–C": [2.352, 2.352]}, "Hirshfeld_charge_e": 0.16, "Hirshfeld_spin": 0.02}, {"part": "CO", "count": 2, "distances_Å": {"Mo–C": 2.077}, "Hirshfeld_charge_e": 0.07, "Hirshfeld_spin": 0.0}, {"part": "CO", "count": 1, "distances_Å": {"Mo–C": 2.007}, "Hirshfeld_charge_e": 0.09, "Hirshfeld_spin": 0.13}, {"part": "CO", "count": 1, "distances_Å": {"Mo–C": 2.129}, "Hirshfeld_charge_e": 0.15, "Hirshfeld_spin": 0.11}], "angles_degrees": {"C–Mo–C": [88, 90, 176], "C–Mo–C2H4": [92, 98, 172]}, "zero_point_energy_eV": 2.369, "atoms_Å": "Mo 0.000 0.000 0.000; C 0.542 1.712 1.519; C 1.025 0.530 2.049; H 1.216 2.403 1.000; H -0.397 2.146 1.878; H 0.478 0.004 2.839; H 2.087 0.273 1.956; C 0.706 -1.812 0.729; O 1.056 -2.808 1.135; C -1.824 -0.427 0.721; O -2.848 -0.655 1.149; C -0.462 -1.007 -1.818; O -0.722 -1.545 -2.772; C -0.757 1.734 -0.857; O -1.203 2.669 -1.312"}}, {"species": "Mo(C2H4)(CO)4⁻", "spin": "doublet", "⟨S²⟩_in_ωB97M-V": 0.76, "spins_relaxed": ["doublet", "quartet"], "starts_relaxed": {"by the learned potential": 26, "by DFT": 4}, "in_ωB97X-D3(BJ)": {"parts": [{"part": "Mo", "count": 1, "Hirshfeld_charge_e": 0.19, "Hirshfeld_spin": 0.33}, {"part": "C2H4", "count": 1, "distances_Å": {"Mo–C": [2.291, 2.331]}, "Hirshfeld_charge_e": -0.28, "Hirshfeld_spin": 0.21}, {"part": "CO", "count": 1, "distances_Å": {"Mo–C": 1.942}, "Hirshfeld_charge_e": -0.24, "Hirshfeld_spin": -0.03}, {"part": "CO", "count": 2, "distances_Å": {"Mo–C": 2.026}, "Hirshfeld_charge_e": -0.2, "Hirshfeld_spin": 0.13}, {"part": "CO", "count": 1, "distances_Å": {"Mo–C": 1.995}, "Hirshfeld_charge_e": -0.26, "Hirshfeld_spin": 0.23}], "angles_degrees": {"C–Mo–C": [90, 93, 94, 173], "C–Mo–C2H4": [89, 97, 170]}, "zero_point_energy_eV": 2.331, "atoms_Å": "Mo 0.000 0.000 0.000; C 0.194 1.568 1.659; C 1.327 0.720 1.776; H 0.320 2.575 1.245; H -0.618 1.480 2.389; H 1.370 -0.028 2.575; H 2.307 1.066 1.431; C 1.444 -1.297 -0.058; O 2.319 -2.065 -0.079; C -1.113 -1.120 1.270; O -1.740 -1.776 1.990; C -0.966 -0.801 -1.551; O -1.499 -1.301 -2.458; C 0.951 1.285 -1.244; O 1.506 2.007 -1.961"}}], "notes_on_the_results": {"doubts": ["ωB97M-V lies 0.56 eV outside the other functionals' range for e⁻ + Mo(C2H4)(CO)4 → Mo(C2H4)(CO)3⁺ + CO + 2 e⁻ (and over 0.3 eV for the adiabatic ionisation energy), so the main value is unsure. In smaller compounds of transition metals where it did so, CCSD(T) usually lay towards the others."]}, "run_times": ["ωB97X-D3(BJ) relaxations of a neutral species, with its vibrations, and its single points in four functionals and with spin–orbit coupling, and its ions at that structure, its Hartree–Fock orbitals and its dipole in small fields, in PySCF (15 atoms): 1,101 s on 16 vCPUs (AMD EPYC).", "search over the ions' shapes, conformers and spins, with the learned potential OrbMol-v2, 3 runs (6 to 15 atoms): 25 to 136 s each on 4 vCPUs (AMD EPYC, Intel Xeon).", "ωB97X-D3(BJ) relaxations of a cation, with its vibrations, and its single points in four functionals and with spin–orbit coupling, in PySCF (15 atoms): 2,130 s on 16 vCPUs (AMD EPYC).", "ωB97X-D3(BJ) relaxations of an anion, with its vibrations, and its single points in four functionals and with spin–orbit coupling, in PySCF (15 atoms): 2,463 s on 16 vCPUs (AMD EPYC).", "ωB97X-D3(BJ) relaxations of a neutral species, with its vibrations, and its single points in four functionals and with spin–orbit coupling, in PySCF (9 atoms): 640 s on 8 vCPUs (AMD EPYC).", "ωB97X-D3(BJ) relaxations of a neutral species, with its vibrations, and its single points in four functionals and with spin–orbit coupling, and its ions at that structure, its Hartree–Fock orbitals and its dipole in small fields, in PySCF, 2 runs (2 to 6 atoms): 21 to 58 s each on 4 vCPUs (AMD EPYC).", "ωB97X-D3(BJ) relaxations of a cation, with its vibrations, and its single points in four functionals and with spin–orbit coupling, in PySCF, 2 runs (2 to 6 atoms): 26 to 63 s each on 4 vCPUs (AMD EPYC).", "ωB97X-D3(BJ) relaxations of an anion, in PySCF, 2 runs (2 to 6 atoms): 14 to 246 s each on 4 vCPUs (AMD EPYC, Intel Xeon).", "search over shapes, conformers and spins, with the learned potential OrbMol-v2 (13 atoms): 65 s on 4 vCPUs (AMD EPYC).", "ωB97X-D3(BJ) relaxations of a neutral species, with its vibrations, and its single points in four functionals and with spin–orbit coupling, and its ions at that structure, its Hartree–Fock orbitals and its dipole in small fields, in PySCF (13 atoms): 1,523 s on 8 vCPUs (AMD EPYC).", "ωB97X-D3(BJ) relaxations of a cation, with its vibrations, and its single points in four functionals and with spin–orbit coupling, in PySCF (13 atoms): 1,726 s on 8 vCPUs (AMD EPYC).", "ωB97X-D3(BJ) relaxations of an anion, with its vibrations, and its single points in four functionals and with spin–orbit coupling, in PySCF (13 atoms): 1,921 s on 8 vCPUs (AMD EPYC)."]}